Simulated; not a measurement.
{"material": "amorphous Si₅₄La₄₀B₆ oxynitride with 35% N", "nominal_atomic_percent": {"B": 2.39, "La": 15.96, "N": 21.04, "O": 39.07, "Si": 21.54}, "how_its_cells_were_made": "The learned potential PET-MAD-S 1.6 cooled 6 melts of about 101 atoms (starting temperature 3900 to 4500 K) at 110 to 120 K/ps, with its pressure corrected to DFT's, to 45% of their starting temperature, and then to 300 K in a few ps. VASP, in r²SCAN+rVV10 without spin, then relaxed each glass's atoms and volume at 0 K. Springs kept the hot anions from pairing. So fast a quench leaves more disorder than a real glass has, and the composition may really crystallise or unmix.", "caution": "Some of these results are doubtful; see the notes after them.", "cell": "Number 4 of 6. One cell's values scatter about the glass's.", "atoms_in_the_cell": {"B": 3, "La": 16, "N": 21, "O": 39, "Si": 21}, "structure": {"method": "A learned potential's quench, last relaxed in r²SCAN+rVV10 by our DFT code.", "cubic_cell_side_angstrom": 11.187, "positions_angstrom": {"B": [[6.92, 1.53, 9.92], [9.93, 8.73, 2.9], [4.12, 10.54, 10.63]], "La": [[1.35, 2.8, 7.0], [4.77, 3.75, 8.34], [9.49, 0.01, 5.5], [4.59, 0.29, 7.45], [4.91, 5.33, 4.46], [2.21, 5.44, 10.46], [0.47, 6.49, 4.98], [8.33, 0.67, 1.47], [1.07, 2.44, 3.07], [8.81, 4.8, 9.44], [5.14, 2.63, 1.54], [9.4, 4.88, 2.02], [1.31, 9.22, 8.28], [2.33, 1.39, 10.5], [6.8, 8.25, 3.11], [8.14, 9.25, 9.35]], "N": [[6.93, 9.84, 4.93], [7.8, 8.13, 7.02], [5.84, 3.09, 4.01], [4.17, 4.07, 10.78], [11.0, 4.46, 3.66], [6.06, 10.79, 2.44], [0.75, 9.8, 1.5], [6.79, 5.38, 10.93], [7.76, 1.05, 4.05], [10.66, 7.63, 2.73], [8.68, 2.9, 7.8], [3.4, 9.94, 2.64], [10.72, 1.16, 0.82], [6.81, 8.21, 0.54], [11.03, 2.04, 5.12], [9.13, 6.75, 10.97], [5.83, 8.26, 9.23], [4.26, 0.51, 0.35], [4.45, 9.38, 0.21], [8.56, 3.61, 5.02], [3.28, 7.4, 8.21]], "O": [[2.78, 5.82, 5.71], [11.11, 5.71, 9.63], [6.94, 10.63, 7.54], [8.21, 0.95, 9.63], [5.11, 8.95, 6.76], [9.93, 0.31, 7.74], [9.49, 3.5, 0.11], [8.15, 5.41, 7.09], [3.84, 2.62, 6.09], [3.4, 2.53, 3.52], [3.54, 10.59, 9.38], [10.52, 8.34, 9.25], [4.42, 6.73, 11.15], [2.34, 10.71, 6.48], [2.12, 7.52, 2.39], [2.09, 0.93, 1.7], [5.06, 5.02, 1.95], [2.29, 8.66, 4.68], [9.51, 10.09, 0.15], [9.17, 9.71, 3.14], [6.3, 3.73, 6.62], [0.66, 7.36, 0.22], [0.12, 9.54, 5.81], [6.89, 6.48, 4.95], [2.43, 4.84, 8.11], [0.98, 3.38, 0.14], [3.01, 2.06, 8.45], [6.79, 1.78, 0.06], [5.05, 0.66, 4.86], [10.69, 2.2, 9.4], [5.96, 1.75, 8.99], [7.8, 6.42, 2.12], [1.31, 11.01, 3.92], [10.96, 4.5, 6.28], [4.52, 7.57, 3.54], [5.63, 6.39, 7.22], [7.96, 3.04, 2.38], [0.77, 10.71, 10.14], [0.97, 7.02, 7.14]], "Si": [[4.9, 7.76, 7.94], [7.18, 6.65, 6.55], [7.51, 2.72, 3.94], [9.33, 1.57, 8.54], [6.41, 0.0, 4.08], [5.38, 8.1, 10.83], [10.59, 7.1, 10.29], [0.75, 8.1, 1.68], [11.0, 10.72, 0.27], [10.76, 2.55, 11.04], [1.9, 10.71, 2.39], [4.53, 2.24, 4.66], [7.59, 6.73, 0.48], [5.17, 5.28, 0.31], [6.75, 9.37, 6.52], [4.65, 10.47, 1.54], [3.19, 8.4, 3.32], [10.34, 3.61, 5.03], [1.55, 10.04, 5.25], [7.9, 3.79, 6.61], [2.43, 6.28, 7.27]]}}, "density": {"method": "The volume that VASP's r²SCAN+rVV10 gave after the learned potential's quench.", "known_error": "It was 4% from the measured density (root mean square) in 45 oxide glasses and dense films.", "g_per_cm3": 4.46}, "thermal_conductivity": {"method": "Calculated by the harmonic theory of Allen and Feldman, in r²SCAN+rVV10 without spin, by our plane-wave PAW DFT code. That relaxed the cell's atoms again at its volume, to 0.003 eV/Å, and found its force constants by perturbation theory, at 500 eV and Γ. They were interpolated to 4×4×4 wavevectors, with the long-ranged forces of the Born charges. A mode's diffusivity sums its couplings to the others by the heat flux, and we gave that sum's delta function a Gaussian's standard deviation of 1.3 meV, which is four spacings of the lower half of the modes. The modes have Bose–Einstein statistics, and the structure is frozen at every temperature. Anharmonicity, the long free paths of sound waves, any electrons' heat and a film's interfaces are left out.", "known_error": "It usually reads low, and it failed its check on films. For about 55 bulk oxide glasses at room temperature, it gave a median 0.8 of the measured value, and 0.65 to 1.1 for eight in ten. About a quarter of those were measured as diffusivities, which we multiplied by our own heat capacities. For 19 oxide and nitride films the median was 0.8 too, but that range was 0.5 to 1.6, and it predicted the changes between one laboratory's films no better than assuming none. In–Zn and In–Ga–Zn oxides read 0.45 to 0.75, and no oxide of Hf or Zr could be checked. Other temperatures are nearly unchecked, and the cold values can be much lower still, as Si₃N₄'s was at 100 K.", "at_300_k_w_per_m_k": 0.639, "along_x_y_and_z_at_300_k_w_per_m_k": [0.643, 0.602, 0.673], "by_temperature_w_per_m_k": {"100 K": 0.35, "150 K": 0.462, "200 K": 0.541, "250 K": 0.598, "300 K": 0.639, "400 K": 0.695, "500 K": 0.727, "600 K": 0.748}}, "dielectric_response": {"method": "Perturbation theory in r²SCAN+rVV10 by our DFT code, on a shifted 2×2×2 mesh, with the ions' part from the harmonic modes at Γ. One soft mode can dominate that part in a cell.", "known_error": "These weren't themselves checked against measurements. In 356 oxide cells both constants were a median 2% above those of a method in VASP, whose static constant erred by about 25% against measured oxides. That one was 1.6 to 1.8 times too high for five of nine films with much La or Zr, and only 0.4 to 0.6 of the four highest measured constants, those of Nb₂O₅, SrTa₂O₆, LaLuO₃ and a bismuth borate.", "electronic_dielectric_constant": 3.76, "static_dielectric_constant": 18.5, "mean_born_charges_e": {"B": 1.94, "La": 4.08, "N": -2.51, "O": -2.14, "Si": 3.1}}, "notes_on_the_results": {"caution": ["In this cell, as last relaxed in r²SCAN+rVV10 by our DFT code, boron has only two neighbours within 2 Å at 1 of 3 sites. The learned potential's fast quench often leaves such atoms, which a real glass needn't have. In r²SCAN+rVV10, cells with them typically have a harmonic mode at 1,800 to 2,100 cm⁻¹, which cells without them lack."]}, "run_times": ["r²SCAN+rVV10 relaxation, perturbation theory with a field and Allen–Feldman sums in our DFT code (100 atoms): 554 s on 16 vCPUs (AMD EPYC)."]}